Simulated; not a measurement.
{"formula": "Sc2SbS", "space_group": "R-3m", "property": "relaxed structure and formation energy", "method": {"name": "r²SCAN", "program": "dft", "known_error": "On compounds other than oxides and halides in our tests, it missed measured formation enthalpies by 0.06 eV per atom and volumes by 1.6% on average. Its competing phases and elements may have used any of our builds. Put on one zero, their energies agreed within 0.13 meV per atom in nine of ten, but about one magnetic run in fifty ended in another state."}, "notes": ["A learned potential took the relaxation's first steps, and DFT finished it. No distortion of lower symmetry was looked for, except any that an order of spins or orbitals brings, so the crystal may be unstable against one.", "The values with spin–orbit coupling rest on a further run, with no atom moved. All the others leave it out.", "The hull is built from a list of measured and predicted phases of these elements, in the same method. Most of those were relaxed by a learned potential and then loosely by DFT, which in a few left the potential's cell as it was.", "In our tests the cohesive energies of 22 transition metals missed by 0.4 eV per atom on average, and a compound carries its elements' errors in proportion.", "The states at the Fermi level are averaged over about 0.1 eV.", "The formation energy is relative to hcp Sc (ferromagnetic in r²SCAN, unlike the real metal; the moments lower that metal by about 40 meV per Sc atom), rhombohedral Sb and orthorhombic S₈."], "structure": {"cell": {"a": 3.886, "c": 19.546}, "sites": [["Sc", "6c", 0, 0, 0.2403], ["Sb", "3a", 0, 0, 0], ["S", "3b", 0, 0, 0.5]], "relaxed_in": "r²SCAN", "before_relaxation": {"source": "a calculated one from the Alexandria database", "space_group": "R-3m", "cell": {"a": 3.872, "c": 19.729}, "sites": [["Sc", "6c", 0, 0, 0.239], ["Sb", "3a", 0, 0, 0], ["S", "3b", 0, 0, 0.5]]}}, "values": {"formation_energy_eV_per_atom": -1.556, "energy_above_hull_meV_per_atom": 75, "cohesive_energy_eV_per_atom": 4.94, "band_gap_eV": 0.0, "states_at_fermi_level_per_eV_per_atom": 0.47, "unenhanced_sommerfeld_coefficient_mJ_per_K2_per_mol_of_atoms": 1.1, "density_g_per_cm3": 4.75, "volume_Å3_per_atom": 21.3, "magnetic_order": "none", "formation_energy_with_spin_orbit_eV_per_atom": -1.556, "band_gap_with_spin_orbit_eV": 0.0, "states_at_fermi_level_with_spin_orbit_per_eV_per_atom": 0.47, "dimensions_of_bonding": 3, "is_polar": false, "nearest_neighbours_Å": {"Sc–S": 2.66, "Sc–Sb": 2.89}, "neighbours": {"Sc": "3 S at 2.66 Å, 3 Sb at 2.89 Å and 3 Sc at 3.65 Å", "Sb": "6 Sc at 2.89 Å [octahedron, angles 85 to 95°]", "S": "6 Sc at 2.66 Å [SSc₆ octahedron, angles 86 to 94°]"}, "shortest_distances_of_other_pairs_Å": {"Sb–Sb": 3.89}, "lowest_mixture_of_other_formulas": [{"formula": "ScS", "space_group": "P6_3/mmc", "share_of_atoms": 0.5, "formation_energy_eV_per_atom": -2.123, "structure_is_by_analogy": true}, {"formula": "ScSb", "space_group": "Fm-3m", "share_of_atoms": 0.5, "formation_energy_eV_per_atom": -1.121, "structure_is_from": "the Materials Project"}], "energy_above_that_mixture_meV_per_atom": 66}, "notes_on_the_results": {"notes": ["Through its 3 S, Sc shares edges with 3 Sc, and corners with 9 Sc (Sc–S–Sc 94 to 180°). That count leaves out Sb.", "The crystal lies 75 meV per atom above another structure of this formula, one from OQMD in space group Pnma. That structure has a formation energy of −1.631 eV per atom and 22.1 Å³ per atom, and is listed with 16 atoms in its primitive cell. On its own mesh of k-points, that structure's gap is zero in r²SCAN.", "No lower state came from starting with parallel spins."]}, "run_times": {"relaxation_and_ground_state": ["The learned potential PET-MAD, first guess at the structure, which DFT may not use (4 atoms): 14 s on 4 vCPUs (AMD EPYC).", "r²SCAN single point, 4 runs (4 atoms): from 5 s (400 k-points, light settings) to 8 s (400 k-points, spin-polarised, light settings) on 4 vCPUs (AMD EPYC), summing to 27 s.", "r²SCAN relaxation (4 atoms, 500 k-points, 5 steps): 12 s on 4 vCPUs (AMD EPYC).", "r²SCAN relaxation (4 atoms, 2,916 k-points, 5 steps): 13 s on 16 vCPUs (AMD EPYC).", "r²SCAN single point with band energies (4 atoms, 500 k-points, bands at 300 k-points): 10 s on 4 vCPUs (AMD EPYC).", "r²SCAN single point with density of states (4 atoms, 1,728 k-points): 16 s on 4 vCPUs (AMD EPYC).", "r²SCAN+SOC single point with density of states (4 atoms, 1,728 k-points): 14 s on 16 vCPUs (AMD EPYC).", "Together these used 12 vCPU-minutes."]}}